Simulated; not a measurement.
{"formula": "Y2Sc", "space_group": "P-62m", "property": "altermagnetism and spin splitting", "method": {"name": "r²SCAN", "program": "dft", "known_error": "Its classing of a given order agreed with a second analysis for all 137 antiferromagnets in our tests, so it is as sure as the calculated order and structure."}, "notes": ["The remaining notes are on the crystal's structure and ground state.", "r²SCAN can give a metal moments that are too large, or that the real one lacks, and can choose the wrong order."], "caution": "The crystal's structure or ground state is in some doubt; see the notes after the results.", "structure": {"cell": {"a": 9.541, "c": 3.503}, "sites": [["Y", "3f", 0.3677, 0, 0], ["Y", "3g", 0.7023, 0, 0.5], ["Sc", "1a", 0, 0, 0], ["Sc", "2d", "1/3", "2/3", 0.5]], "relaxed_in": "r²SCAN", "starting_structure": "a calculated one from the Alexandria database"}, "values": {"is_altermagnet": false, "largest_spin_moment_within_a_sphere_μB": 0.63}, "ground_state": {"method": "r²SCAN", "program": "dft", "energy_above_hull_meV_per_atom": 43, "magnetic_order": "antiferromagnetic"}, "notes_on_the_results": {"notes": ["In the calculated order, spins are parallel out to 3.50 Å, and opposed in all of the Sc2–Sc2 pairs at 5.51 Å and in 1/3 of the Sc1–Sc2 pairs at 5.78 Å. An element's sites are numbered as they come in the structure. The real crystal's pattern can be another.", "It isn't an altermagnet, since a translation takes one spin's atoms to the other's, which makes the two spins' bands the same at every k-point. None of the orders that were searched is one.", "The remaining notes are on the crystal's structure and ground state.", "Another structure of this formula, one from Alexandria in space group C2/m, lies 11 meV per atom below the crystal.", "In its magnetic order, a distortion strains the crystal by up to 0.2% and shifts atoms by up to 0.02 Å, which is averaged out in the structure that is given."]}}